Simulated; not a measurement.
{"material": "amorphous Hf₃₉Al₃₄Si₂₇ oxide", "nominal_atomic_percent": {"Al": 12.01, "Hf": 13.78, "O": 64.66, "Si": 9.54}, "how_its_cells_were_made": "The learned potential PET-MAD-S 1.6 cooled 6 melts of about 100 atoms (starting temperature 4100 to 4500 K) at 91 to 99 K/ps, with its pressure corrected to DFT's, to 45% of their starting temperature, and then to 300 K in a few ps. VASP, in r²SCAN+rVV10 without spin, then relaxed each glass's atoms and volume at 0 K. Springs kept the hot anions from pairing. So fast a quench leaves more disorder than a real glass has, and the composition may really crystallise or unmix.", "cell": "Number 4 of 6. One cell's values scatter about the glass's.", "atoms_in_the_cell": {"Al": 12, "Hf": 14, "O": 64, "Si": 9}, "structure": {"method": "A learned potential's quench, last relaxed in r²SCAN+rVV10 by our DFT code.", "cubic_cell_side_angstrom": 10.681, "positions_angstrom": {"Al": [[9.14, 2.1, 1.73], [0.5, 10.53, 2.17], [3.39, 2.87, 4.65], [9.21, 6.23, 4.51], [4.43, 8.55, 2.03], [9.14, 3.36, 5.89], [6.43, 0.13, 1.62], [5.35, 8.09, 9.08], [7.99, 8.03, 7.48], [7.5, 0.56, 6.95], [7.3, 3.09, 0.12], [9.86, 7.44, 2.17]], "Hf": [[10.03, 7.57, 9.73], [9.79, 9.03, 5.46], [0.07, 5.46, 7.59], [8.65, 10.46, 10.15], [3.45, 0.38, 2.5], [4.71, 7.62, 6.33], [6.9, 8.01, 4.04], [1.09, 0.64, 9.93], [2.17, 8.87, 7.6], [10.66, 4.74, 1.05], [6.08, 4.88, 4.94], [5.01, 10.62, 5.37], [2.68, 6.17, 9.93], [3.51, 3.15, 10.37]], "O": [[10.34, 2.62, 4.85], [5.95, 3.64, 1.14], [8.91, 7.96, 3.53], [6.11, 7.24, 10.36], [2.14, 5.02, 8.08], [9.47, 6.98, 7.84], [0.4, 8.77, 2.38], [8.28, 7.51, 5.73], [6.15, 8.97, 5.63], [10.06, 3.62, 7.78], [3.35, 3.23, 6.33], [1.94, 4.62, 0.44], [7.74, 3.22, 9.13], [8.45, 9.72, 6.87], [8.66, 1.89, 6.99], [7.03, 0.77, 5.21], [8.64, 7.34, 0.84], [7.29, 0.53, 8.81], [1.86, 0.3, 1.05], [2.28, 10.34, 8.83], [3.22, 7.39, 0.97], [8.23, 1.95, 3.19], [7.39, 3.78, 5.72], [8.31, 8.62, 9.22], [5.17, 9.79, 9.2], [4.78, 10.12, 1.21], [0.62, 9.45, 6.59], [3.69, 1.19, 4.42], [7.51, 1.35, 0.67], [4.71, 9.56, 3.64], [10.52, 9.54, 10.07], [4.14, 4.9, 9.77], [7.27, 10.09, 3.07], [3.65, 2.47, 1.65], [3.77, 7.51, 8.5], [0.15, 7.2, 5.04], [1.21, 0.89, 3.41], [7.49, 5.84, 3.96], [9.81, 1.42, 9.36], [8.86, 3.61, 0.82], [2.03, 6.73, 3.27], [9.46, 10.6, 4.34], [5.63, 0.84, 7.18], [9.83, 0.51, 1.25], [4.46, 5.48, 6.48], [5.58, 1.36, 2.62], [3.86, 9.53, 6.59], [10.31, 5.46, 9.8], [1.8, 5.28, 5.68], [5.31, 6.82, 4.58], [7.28, 9.52, 0.65], [10.03, 5.75, 2.75], [6.12, 7.76, 2.1], [0.06, 2.91, 2.19], [0.68, 6.99, 0.92], [4.94, 1.81, 9.66], [4.88, 3.65, 3.73], [2.73, 9.09, 2.51], [1.94, 2.36, 9.6], [1.2, 7.34, 8.73], [2.65, 7.59, 5.8], [6.29, 7.53, 7.69], [2.02, 3.36, 3.8], [9.7, 5.08, 5.81]], "Si": [[9.03, 2.55, 8.45], [5.13, 2.86, 2.27], [0.71, 2.46, 3.66], [1.85, 7.78, 1.99], [5.59, 0.59, 8.81], [8.03, 0.56, 3.95], [7.08, 7.9, 0.74], [1.69, 6.71, 4.86], [3.02, 4.74, 6.73]]}}, "density": {"method": "The volume that VASP's r²SCAN+rVV10 gave after the learned potential's quench.", "known_error": "It was 4% from the measured density (root mean square) in 45 oxide glasses and dense films.", "g_per_cm3": 5.59}, "thermal_conductivity": {"method": "Calculated by the harmonic theory of Allen and Feldman, in r²SCAN+rVV10 without spin, by our plane-wave PAW DFT code. That relaxed the cell's atoms again at its volume, to 0.003 eV/Å, and found its force constants by perturbation theory, at 500 eV and Γ. They were interpolated to 4×4×4 wavevectors, with the long-ranged forces of the Born charges. A mode's diffusivity sums its couplings to the others by the heat flux, and we gave that sum's delta function a Gaussian's standard deviation of 1.4 meV, which is four spacings of the lower half of the modes. The modes have Bose–Einstein statistics, and the structure is frozen at every temperature. Anharmonicity, the long free paths of sound waves, any electrons' heat and a film's interfaces are left out.", "known_error": "It usually reads low, and it failed its check on films. For about 55 bulk oxide glasses at room temperature, it gave a median 0.8 of the measured value, and 0.65 to 1.1 for eight in ten. About a quarter of those were measured as diffusivities, which we multiplied by our own heat capacities. For 19 oxide and nitride films the median was 0.8 too, but that range was 0.5 to 1.6, and it predicted the changes between one laboratory's films no better than assuming none. In–Zn and In–Ga–Zn oxides read 0.45 to 0.75, and no oxide of Hf or Zr could be checked. Other temperatures are nearly unchecked, and the cold values can be much lower still, as Si₃N₄'s was at 100 K.", "at_300_k_w_per_m_k": 0.756, "along_x_y_and_z_at_300_k_w_per_m_k": [0.868, 0.656, 0.745], "by_temperature_w_per_m_k": {"100 K": 0.328, "150 K": 0.48, "200 K": 0.599, "250 K": 0.689, "300 K": 0.756, "400 K": 0.845, "500 K": 0.898, "600 K": 0.93}}, "dielectric_response": {"method": "Perturbation theory in r²SCAN+rVV10 by our DFT code, on a shifted 2×2×2 mesh, with the ions' part from the harmonic modes at Γ. One soft mode can dominate that part in a cell.", "known_error": "These weren't themselves checked against measurements. In 356 oxide cells both constants were a median 2% above those of a method in VASP, whose static constant erred by about 25% against measured oxides. That one was 1.6 to 1.8 times too high for five of nine films with much La or Zr, and only 0.4 to 0.6 of the four highest measured constants, those of Nb₂O₅, SrTa₂O₆, LaLuO₃ and a bismuth borate.", "electronic_dielectric_constant": 3.22, "static_dielectric_constant": 10.5, "mean_born_charges_e": {"Al": 2.89, "Hf": 4.57, "O": -2.02, "Si": 3.39}}, "run_times": ["r²SCAN+rVV10 relaxation, perturbation theory with a field and Allen–Feldman sums in our DFT code (99 atoms): 608 s on 16 vCPUs (AMD EPYC)."]}